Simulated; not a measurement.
{"material": "HfO2 with La on 12.5% of the cation sites, Si on 6.25% of the cation sites and compensating vacancies on 3.12% of the O sites, stress-free", "series": ["Fluorite oxides with 4 La on cation sites, 2 Si on cation sites and 2 anion vacancies, in a cell of 32 formula units, stress-free: the host changes", "HfO2 with 4 X on cation sites, 2 Si on cation sites and 2 anion vacancies, in a cell of 32 formula units, stress-free: the element X changes", "HfO2 with 2n La on cation sites, n Si on cation sites and n anion vacancies, in a cell of 32 formula units, stress-free: the number n changes", "HfO2 with 4 La on cation sites, 2 X on cation sites and 2 anion vacancies, in a cell of 32 formula units, stress-free: the element X changes"], "method": "Plane-wave PAW DFT in our DFT code, with static nuclei, in a neutral periodic cell of 32 formula units, Hf26La4Si2O62. Structures were searched with the learned potential PET-MAD, which also proposed the steps, and relaxed on r²SCAN+rVV10's forces at the k-point (¼, ¼, ¼). Values in r²SCAN, PBEsol and LDA are each relaxed again in that functional, on its own lattice, and HSE06's are single points on the r²SCAN+rVV10 structures. Energies, gaps and charges are taken on four k-points that include Γ, after a search for lower electronic states, which also tries spin in the main method, and in the others if the gap is narrow. A gap is between the last filled and the first empty level there, a defect's included. The smooth cutoff is centred at 570 eV, or 510 eV in HSE06. The cell's edges are free and its angles held, but for the monoclinic phase's own. The polar phase's long axis is a, its polar and spacer layers alternate along b, and its polar axis is c. Space groups are those of the pure oxides. Each phase was tested for a plateau by relaxing its atoms further, towards 0.001 eV/Å, and then its cell if they moved, and any fall of over 0.5 meV per formula unit was kept. The cations are in one fixed quasi-random arrangement. Coordinations are Hoppe's effective ones, with their weighted bond lengths. PET-MAD tried each compensating vacancy or guest anion on each site in turn, separately in each stress-free phase. With several such vacancies that reaches only a few of their arrangements, so a phase's lowest one may lie several to tens of meV per formula unit under the one that is given. The search for the tetragonal phase leans against forms in which Hf and Zr lose their eighth bond, and of two searches for a sevenfold phase, one that keeps it whole is preferred to one that half collapses. Two cells' levels are lined up by the mean electrostatic potential at their O atoms. There is no vibrational, surface or interface energy.", "known_errors": ["The checks against measurements give mean differences, for r²SCAN+rVV10 unless another method is named. Our marks were set beforehand. A value's is in brackets, and changes between compositions or stresses have to be within 50% of their size, with 80% going the right way.", "The polar phase's lattice constants, against measured ones of HfO2 with Ce, Y or Zr and of ZrO2: 0.6% off on 16 values (mark 1%). This met our marks.", "The HSE06 gap, against a film of Hf0.5Zr0.5O2: 6% too high on 1 value (mark 10%). This met our marks.", "The tetragonal phase's energy over the monoclinic's at 0 K, against the heats of that change in hot HfO2 and ZrO2: 28% too high on 2 values (mark 30%); the change is 98% off. This missed our marks.", "Whether the dopants with which one lab found a high remanent polarisation (Y, La, Sr, Ba, Nd, Sm and Er) favour polar over monoclinic HfO2, at 6.25%, more than those with a low one (Al, Ga, In, Mg, Co and Ni): 42 of 42 pairs go the right way. This met our marks. The order within either group wasn't tested.", "Which way HfO2's phases move with more Y, Sr, Ba, Mg or Ce, against experiment: 5 of 6 go the right way. This met our marks. The wrong one is Mg's.", "Other dopants weren't checked, nor the effects of vacancies or strain.", "VASP's r²SCAN+rVV10 differs by 6% on 23 energies (of 36 meV per formula unit on average).", "In undoped crystals, on 33 energies (of 47 meV per formula unit on average), the differences from the RPA are 6% for r²SCAN+rVV10, 33% for r²SCAN, 13% for PBEsol, 35% for LDA and 50% for HSE06.", "A doped cell's stress-free phases are searched twice, the second time harder. So a lower form may remain.", "Another quasi-random arrangement of the dopants changed 84 energies between phases by 24% on average, and 28 meV per formula unit at most."], "doubts": ["Some of these results are doubtful; see the notes after them."], "energy_over_the_polar_phase_meV_per_formula_unit": {"monoclinic (P2₁/c)": {"r²SCAN+rVV10": 23.9, "r²SCAN": 8.1, "PBEsol": 3.1, "LDA": 15.4, "HSE06": -3.3, "methods_agree_on_the_sign": "no"}, "antipolar orthorhombic (Pbca)": {"r²SCAN+rVV10": -5.7, "r²SCAN": -3.1, "PBEsol": -3.7, "LDA": -5.7, "HSE06": -1.4, "methods_agree_on_the_sign": "too close to tell"}, "tetragonal (P4₂/nmc)": {"r²SCAN+rVV10": -46.6, "r²SCAN": -45.2, "PBEsol": -49.7, "LDA": -57.2, "HSE06": -53.9, "methods_agree_on_the_sign": "yes"}}, "lowest_of_these": {"r²SCAN+rVV10": "tetragonal", "r²SCAN": "tetragonal", "PBEsol": "tetragonal", "LDA": "tetragonal", "HSE06": "tetragonal"}, "r²SCAN+rVV10_over_the_polar_phase_in_two_other_quasi_random_arrangements_searched_once_meV_per_formula_unit": [{"monoclinic": -51.6, "antipolar": -0.2, "tetragonal": -84.6}, {"monoclinic": -12.6, "antipolar": -39.3, "tetragonal": -123.4}], "changes": {"from": "HfO2, stress-free", "the monoclinic (P2₁/c) phase's energy over the polar phase's, in meV per formula unit": {"r²SCAN+rVV10": 68.1, "r²SCAN": 69.8, "PBEsol": 63.9, "LDA": 65.0, "HSE06": 66.0, "methods_agree_on_the_sign": "yes"}, "the antipolar orthorhombic (Pbca) phase's energy over the polar phase's, in meV per formula unit": {"r²SCAN+rVV10": 14.1, "r²SCAN": 12.9, "PBEsol": 13.0, "LDA": 12.9, "HSE06": 12.0, "methods_agree_on_the_sign": "yes"}, "the tetragonal (P4₂/nmc) phase's energy over the polar phase's, in meV per formula unit": {"r²SCAN+rVV10": -127.9, "r²SCAN": -127.9, "PBEsol": -125.0, "LDA": -125.5, "HSE06": -131.1, "methods_agree_on_the_sign": "yes"}, "the polar phase's gap, in eV": {"r²SCAN+rVV10": -0.36, "r²SCAN": -0.32, "PBEsol": -0.29, "LDA": -0.32, "HSE06": -0.36, "methods_agree_on_the_sign": "yes"}, "the polar phase's last filled and first empty levels, in eV": {"HSE06": [0.06, -0.3]}}, "phases": {"polar orthorhombic (Pca2₁)": {"search": "PET-MAD relaxed 403 starts, of which 160 kept this phase, and r²SCAN+rVV10 refined 13.", "r²SCAN+rVV10": {"a_b_c_A": [5.26, 5.105, 5.125], "volume_per_cation_site_A3": 34.4, "by_element": {"La": {"coordination": 6.8, "bond_A": 2.413, "bader_charge_e": 2.16}, "Hf": {"coordination": 6.3, "bond_A": 2.118, "bader_charge_e": 2.72}, "Si": {"coordination": 4.4, "bond_A": 1.704, "bader_charge_e": 3.3}, "O": {"coordination": 2.9, "bond_A": 2.071, "bader_charge_e": -1.39}}, "mean_anion_shifts_from_fluorite_A": {"tetragonal_along_a": 0.318, "polar_along_c": 0.241, "antipolar_along_c": 0.262}, "rms_shift_from_the_pure_phase_A": 0.31}, "r²SCAN": {"a_b_c_A": [5.28, 5.116, 5.142]}, "PBEsol": {"a_b_c_A": [5.253, 5.104, 5.121]}, "LDA": {"a_b_c_A": [5.199, 5.065, 5.076]}, "gap_eV": {"r²SCAN+rVV10": 4.62, "r²SCAN": 4.66, "PBEsol": 4.09, "LDA": 4.05, "HSE06": 5.78}, "lowest_sites_found": [{"what": "anion vacancy", "bonded_sites": ["Hf", "Si", "Si"], "nearest_dopant_A": 2.0, "nearest_vacancy_A": 5.2}, {"what": "anion vacancy", "bonded_sites": ["Hf", "Hf", "Hf", "La"], "nearest_dopant_A": 2.2, "nearest_vacancy_A": 5.2}]}, "monoclinic (P2₁/c)": {"search": "PET-MAD relaxed 315 starts, of which 172 kept this phase, and r²SCAN+rVV10 refined 18.", "r²SCAN+rVV10": {"a_b_c_A": [5.35, 5.183, 5.176], "angles_deg": [90.0, 90.0, 98.3], "volume_per_cation_site_A3": 35.5, "by_element": {"La": {"coordination": 6.4, "bond_A": 2.385, "bader_charge_e": 2.15}, "Hf": {"coordination": 6.3, "bond_A": 2.114, "bader_charge_e": 2.71}, "Si": {"coordination": 4.7, "bond_A": 1.736, "bader_charge_e": 3.3}, "O": {"coordination": 3.0, "bond_A": 2.08, "bader_charge_e": -1.38}}}, "r²SCAN": {"a_b_c_A": [5.384, 5.206, 5.19], "angles_deg": [90.0, 90.0, 98.7]}, "PBEsol": {"a_b_c_A": [5.348, 5.188, 5.178], "angles_deg": [90.0, 90.0, 98.7]}, "LDA": {"a_b_c_A": [5.292, 5.137, 5.135], "angles_deg": [90.0, 90.0, 98.6]}, "gap_eV": {"r²SCAN+rVV10": 4.28, "r²SCAN": 4.34, "PBEsol": 3.89, "LDA": 3.84, "HSE06": 5.46}, "last_filled_and_first_empty_levels'_shifts_from_the_polar_phase_eV": {"HSE06": [-0.01, -0.33]}, "lowest_sites_found": [{"what": "anion vacancy", "bonded_sites": ["Hf", "Hf", "Hf", "Si"], "nearest_dopant_A": 2.2, "nearest_vacancy_A": 5.6}, {"what": "anion vacancy", "bonded_sites": ["Hf", "Hf", "La"], "nearest_dopant_A": 2.2, "nearest_vacancy_A": 5.6}]}, "antipolar orthorhombic (Pbca)": {"search": "PET-MAD relaxed 331 starts, of which 174 kept this phase, and r²SCAN+rVV10 refined 6.", "r²SCAN+rVV10": {"a_b_c_A": [5.281, 5.054, 5.127], "volume_per_cation_site_A3": 34.21, "by_element": {"La": {"coordination": 7.1, "bond_A": 2.427, "bader_charge_e": 2.16}, "Hf": {"coordination": 6.4, "bond_A": 2.124, "bader_charge_e": 2.72}, "Si": {"coordination": 4.4, "bond_A": 1.692, "bader_charge_e": 3.3}, "O": {"coordination": 2.9, "bond_A": 2.081, "bader_charge_e": -1.39}}}, "r²SCAN": {"a_b_c_A": [5.293, 5.075, 5.143]}, "PBEsol": {"a_b_c_A": [5.273, 5.057, 5.125]}, "LDA": {"a_b_c_A": [5.228, 5.009, 5.079]}, "gap_eV": {"r²SCAN+rVV10": 4.53, "r²SCAN": 4.56, "PBEsol": 4.0, "LDA": 3.94, "HSE06": 5.66}, "last_filled_and_first_empty_levels'_shifts_from_the_polar_phase_eV": {"HSE06": [-0.01, -0.12]}, "lowest_sites_found": [{"what": "anion vacancy", "bonded_sites": ["Hf", "Hf", "Hf"], "nearest_dopant_A": 3.7, "nearest_vacancy_A": 2.9}, {"what": "anion vacancy", "bonded_sites": ["Hf", "Hf", "Hf", "La"], "nearest_dopant_A": 2.2, "nearest_vacancy_A": 2.9}]}, "tetragonal (P4₂/nmc)": {"search": "PET-MAD relaxed 331 starts, of which 179 kept this phase, and r²SCAN+rVV10 refined 18.", "r²SCAN+rVV10": {"a_b_c_A": [5.169, 5.176, 5.122], "volume_per_cation_site_A3": 34.26, "by_element": {"La": {"coordination": 7.6, "bond_A": 2.431, "bader_charge_e": 2.15}, "Hf": {"coordination": 6.6, "bond_A": 2.139, "bader_charge_e": 2.73}, "Si": {"coordination": 4.1, "bond_A": 1.657, "bader_charge_e": 3.31}, "O": {"coordination": 3.1, "bond_A": 2.094, "bader_charge_e": -1.39}}, "rms_shift_from_the_pure_phase_A": 0.4, "share_of_Hf_and_Zr_with_eight_bonds_of_those_that_vacancies_allow": 0.46}, "r²SCAN": {"a_b_c_A": [5.186, 5.193, 5.136]}, "PBEsol": {"a_b_c_A": [5.162, 5.171, 5.118]}, "LDA": {"a_b_c_A": [5.116, 5.124, 5.075]}, "gap_eV": {"r²SCAN+rVV10": 4.57, "r²SCAN": 4.67, "PBEsol": 4.05, "LDA": 4.0, "HSE06": 5.75}, "last_filled_and_first_empty_levels'_shifts_from_the_polar_phase_eV": {"HSE06": [0.01, -0.02]}, "lowest_sites_found": [{"what": "anion vacancy", "bonded_sites": ["Hf", "Hf", "Hf", "Si"], "nearest_dopant_A": 2.1, "nearest_vacancy_A": 6.3}, {"what": "anion vacancy", "bonded_sites": ["Hf", "Hf", "Hf", "Hf"], "nearest_dopant_A": 4.2, "nearest_vacancy_A": 6.3}]}, "non-polar orthorhombic (Pbcn)": {"search": "PET-MAD relaxed 411 starts, of which 49 kept this phase, and r²SCAN+rVV10 refined 6.", "not_found": "In r²SCAN+rVV10 it relaxed to a structure nearer to the tetragonal phase. It ended 0.44 Å rms from the pure tetragonal phase, with 8 atoms over 0.7 Å from its sites, and 21% of the way to the antipolar phase. That end lies at -11.8 meV per formula unit from the polar phase."}}, "r²SCAN+rVV10_structure_of_the_polar_phase": {"cell_A": [[10.519, 0.0, 0.0], [0.0, 10.21, 0.0], [0.0, 0.0, 10.25]], "fractional_positions": {"La": "0.9979 0.0084 0.0124; 0.4916 0.4839 0.5011; 0.4957 0.7513 0.7515; 0.7460 0.4790 0.2455", "Hf": "0.0054 0.0025 0.4966; 0.0503 0.2883 0.2742; 0.9856 0.2432 0.7410; 0.0171 0.5122 0.9817; 0.0126 0.5097 0.5029; 0.9782 0.7405 0.2531; 0.9757 0.7454 0.7443; 0.2296 0.9969 0.2618; 0.2273 0.0102 0.7517; 0.2626 0.2400 0.9907; 0.2631 0.2278 0.5015; 0.2325 0.5122 0.7456; 0.2691 0.7488 0.9966; 0.2612 0.7444 0.5035; 0.5310 0.0090 0.0114; 0.5038 0.0071 0.4981; 0.4832 0.2365 0.7576; 0.5101 0.5049 0.9992; 0.4840 0.7354 0.2501; 0.7327 0.9878 0.2685; 0.7299 0.0130 0.7408; 0.7759 0.2489 0.9903; 0.7705 0.2371 0.4946; 0.7393 0.5016 0.7496; 0.7622 0.7335 0.9939; 0.7563 0.7322 0.4986", "Si": "0.2286 0.5703 0.2355; 0.4911 0.2380 0.2560", "O": "0.1594 0.1546 0.1401; 0.1107 0.1335 0.3804; 0.1286 0.1417 0.6247; 0.1217 0.1584 0.8728; 0.1676 0.4259 0.1881; 0.1520 0.3774 0.4354; 0.0713 0.4124 0.6779; 0.1794 0.4074 0.9241; 0.1392 0.6609 0.1276; 0.1130 0.6224 0.3575; 0.1216 0.6486 0.6164; 0.1142 0.6442 0.8680; 0.0631 0.9111 0.2018; 0.1641 0.8953 0.4287; 0.0556 0.9132 0.6779; 0.1798 0.9033 0.9195; 0.4181 0.1471 0.1414; 0.3465 0.0721 0.3968; 0.3796 0.1145 0.6326; 0.3644 0.1009 0.8857; 0.3994 0.3076 0.3662; 0.3282 0.3527 0.6555; 0.4220 0.3414 0.9268; 0.3674 0.5907 0.1314; 0.3364 0.6118 0.3544; 0.3573 0.6115 0.6262; 0.3622 0.6030 0.8845; 0.3156 0.8415 0.1823; 0.4322 0.8280 0.4352; 0.3050 0.8589 0.6639; 0.4308 0.8500 0.9581; 0.7120 0.1007 0.1057; 0.5893 0.1372 0.3405; 0.6317 0.1564 0.6101; 0.6155 0.1463 0.8766; 0.5539 0.3601 0.1731; 0.6665 0.3781 0.4262; 0.5756 0.3999 0.7142; 0.6847 0.4106 0.9554; 0.6152 0.6408 0.1203; 0.6162 0.6514 0.3716; 0.6452 0.6241 0.6227; 0.6274 0.6259 0.8815; 0.5652 0.9068 0.1853; 0.6704 0.9105 0.4409; 0.5609 0.9443 0.6780; 0.6748 0.8988 0.9146; 0.8601 0.1053 0.3658; 0.8812 0.1042 0.6194; 0.8592 0.1226 0.8614; 0.9022 0.3019 0.1411; 0.9165 0.3611 0.4006; 0.8283 0.3448 0.6557; 0.9277 0.3572 0.8981; 0.8998 0.6080 0.1166; 0.8713 0.6155 0.3809; 0.8819 0.6071 0.6257; 0.8682 0.6013 0.8721; 0.8195 0.8419 0.1652; 0.9126 0.8487 0.4181; 0.8061 0.8415 0.6732; 0.9189 0.8298 0.9158"}}, "notes_on_the_results": {"doubts": ["Of two searches for the stress-free monoclinic phase, before any neutral vacancy was added, the less distorted cell was kept, which lay 19% of the way to another phase or variant. The other, at 26%, was 3 meV per formula unit lower in r²SCAN+rVV10.", "The cell that is listed as tetragonal is so only on average. It has distorted with the cell's own period, and only 46% of the Hf and Zr that could have eight bonds keep them. An undistorted tetragonal phase would lie higher."]}, "run_times": ["one phase's search with PET-MAD, and its r²SCAN+rVV10 relaxations in our DFT code, 20 runs (94 atoms): 1,143 to 7,920 s each on 8 vCPUs (AMD EPYC, AMD EPYC 9755, Intel Xeon).", "tighter r²SCAN+rVV10 relaxations of the phases in our DFT code, 12 runs (94 atoms): 77 to 140 s each on 8 vCPUs (AMD EPYC 9755).", "r²SCAN+rVV10 single points in our DFT code, with a search for lower electronic states and Bader charges (94 atoms): 1,825 s on 8 vCPUs (AMD EPYC 9755).", "the phases, bands and saddle relaxed again in r²SCAN, in our DFT code, with steps from PET-MAD (94 atoms): 1,121 s on 8 vCPUs (AMD EPYC 9755).", "tighter r²SCAN relaxations of the phases in our DFT code (94 atoms): 421 s on 8 vCPUs (AMD EPYC 9755).", "r²SCAN single points in our DFT code, with a search for lower electronic states (94 atoms): 416 s on 8 vCPUs (AMD EPYC 9755).", "the phases, bands and saddle relaxed again in PBEsol, in our DFT code, with steps from PET-MAD (94 atoms): 583 s on 8 vCPUs (AMD EPYC 9755).", "tighter PBEsol relaxations of the phases in our DFT code (94 atoms): 255 s on 8 vCPUs (Intel Xeon 6975P-C).", "PBEsol single points in our DFT code, with a search for lower electronic states (94 atoms): 118 s on 8 vCPUs (AMD EPYC 9755).", "the phases, bands and saddle relaxed again in LDA, in our DFT code, with steps from PET-MAD (94 atoms): 454 s on 8 vCPUs (AMD EPYC 9755).", "tighter LDA relaxations of the phases in our DFT code (94 atoms): 307 s on 8 vCPUs (AMD EPYC 9755).", "LDA single points in our DFT code, with a search for lower electronic states (94 atoms): 136 s on 8 vCPUs (Intel Xeon 6975P-C).", "HSE06 single points in our DFT code, with a search for lower electronic states, 2 runs (94 atoms): 15 to 58 s each on one H100.", "r²SCAN+rVV10 single points in our DFT code, with a search for lower electronic states, 2 runs (94 atoms): 282 to 349 s each on 8 vCPUs (AMD EPYC 9755)."]}